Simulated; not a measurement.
{"formula": "Pd5IrTe12", "space_group": "C2/m", "property": "electric field gradients and quadrupole couplings", "method": {"name": "r²SCAN+rVV10", "program": "our DFT code", "known_error": "These runs use's own PAW data, which differ from the ground state's."}, "notes": ["The gradients are for atoms at rest. Vzz is the tensor's principal value of largest size. A coupling is the size of eQVzz/h, for the isotope's tabulated quadrupole moment Q (Stone, IAEA, INDC(NDS)-0833, 2021). A site's number counts its element's sites in the structure's order.", "Spin–orbit coupling is left out, which can move the gradients at and beside Ir and Te. In our tests it moved some heavy elements' by next to nothing, and Bi's in Bi₂Se₃ by over half."], "structure": {"cell": {"a": 6.933, "b": 12.01, "c": 11.294, "beta": 101.55}, "sites": [["Pd", "2a", 0, 0, 0], ["Pd", "4g", 0, 0.3335, 0], ["Pd", "4h", 0, 0.1667, 0.5], ["Ir", "2d", 0, 0.5, 0.5], ["Te", "4i", 0.1313, 0, 0.3773], ["Te", "4i", 0.2933, 0, 0.8736], ["Te", "8j", 0.1247, 0.3357, 0.3774], ["Te", "8j", 0.208, 0.1661, 0.1255]], "relaxed_in": "r²SCAN+rVV10", "starting_structure": "a calculated one from the Alexandria database"}, "values": {"sites": {"Pd1": {"Vzz_1e21_V_per_m2": 2.53, "asymmetry": 0.06, "isotope": "105Pd", "quadrupole_coupling_size_MHz": 40.4, "highest_NQR_line_MHz": 12.1}, "Pd2": {"Vzz_1e21_V_per_m2": 2.53, "asymmetry": 0.08, "isotope": "105Pd", "quadrupole_coupling_size_MHz": 40.4, "highest_NQR_line_MHz": 12.1}, "Pd3": {"Vzz_1e21_V_per_m2": 2.64, "asymmetry": 0.01, "isotope": "105Pd", "quadrupole_coupling_size_MHz": 42.2, "highest_NQR_line_MHz": 12.7}, "Ir": {"Vzz_1e21_V_per_m2": 10.9, "asymmetry": 0.03, "Vzz_axis": "at 59° to its shortest bond (to Te)", "isotope": "191Ir", "quadrupole_coupling_size_MHz": 214, "highest_NQR_line_MHz": 107}, "Te1": {"Vzz_1e21_V_per_m2": 12.6, "asymmetry": 0.79}, "Te2": {"Vzz_1e21_V_per_m2": 8.4, "asymmetry": 0.12}, "Te3": {"Vzz_1e21_V_per_m2": 12.6, "asymmetry": 0.76}, "Te4": {"Vzz_1e21_V_per_m2": 6.99, "asymmetry": 0.12}}}, "ground_state": {"method": "r²SCAN+rVV10", "program": "our DFT code", "energy_above_hull_meV_per_atom": 32, "magnetic_order": "none"}, "notes_on_the_results": {"notes": ["By Löwdin's projections in our DFT code, Ir's d orbitals hold 8.13 electrons, and dxy + dx²−y² − (dxz + dyz)/2 − dz² is −0.01, with z along the axis of Vzz. These counts move charge from anions to cations, so they compare only between sites with like neighbours, and to about 0.03 electron. A positive imbalance makes Vzz more positive, but uneven p orbitals, which aren't counted, often outweigh it.", "The gradient at Pd1, Pd2 and Pd3 is what is left of large parts that cancel. In our repeats of gradients over 0.3 × 10²¹ V/m² that passed our other checks, our DFT code's and VASP's sizes differed by over a quarter at 3 of 36 sites of Pd.", "The gradient at Ir is less sure than the known error says.", "At Pd1, Pd2, Pd3, Te1, Te2, Te3 and Te4, a coarser mesh of k-points may change the gradient by up to a quarter, or by 0.04 × 10²¹ V/m² where it is small."]}, "run_times": {"this_property": ["Our DFT code, r²SCAN+rVV10 single point with electric field gradients (18 atoms, 432 k-points): 2.3 min on 16 vCPUs (Intel Xeon).", "Our DFT code, r²SCAN+rVV10 single point with electric field gradients on a coarser k-mesh as a check (18 atoms, 196 k-points): 3.8 min on 4 vCPUs (Intel Xeon).", "Our DFT code, r²SCAN+rVV10 single point (18 atoms, 192 k-points): 21 s on 16 vCPUs (AMD EPYC).", "Together these used 58 vCPU-minutes."]}}